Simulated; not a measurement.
{"series": "Permittivity and gap: perovskite SrTiO₃ with 1 M for Ti and 2 Ta for Ti in 4 formula units, in the lowest arrangement found, stress-free", "what_changes": "M", "about": "These values are gathered from the members' own records, and the series may have further members that aren't given here. A pair of members is compared in the methods that have both. The methods disagree on it if two put it in opposite orders, each by more than any stated margin, and it's otherwise too close to tell if one is within that margin. Signs are counted likewise. A percentage is null where the mean size is within the margin. Agreement between methods doesn't show that they're right.", "quantities": [{"quantity": "1000 over the mean static permittivity"}, {"quantity": "the permittivity between fields of ±1 MV/cm along the most polarisable axis", "methods_and_checks": ["DFT in VASP at 0 K, in small ordered cells, from structures that the learned potential PET-MAD proposed. Each functional has its own relaxations. Of the checks against measurements that bear on such cells, r²SCAN+rVV10 passed none and missed 1, as the members' records say. A doped cell is one arrangement in one shape of cell, either of which can decide the sign of a change."]}, {"quantity": "the gap, in eV", "methods_and_checks": ["DFT in VASP at 0 K, in small ordered cells, from structures that the learned potential PET-MAD proposed. Each functional has its own relaxations, but for the hybrids and any G₀W₀, which are on the r²SCAN+rVV10 structures. Of the checks against measurements that bear on such cells, HSE06 passed 1 and missed none, as the members' records say. A doped cell is one arrangement in one shape of cell, either of which can decide the sign of a change."], "agreement": {"margin": 0.02, "all methods": {"on_each_pair's_order": {"agree": 1, "disagree": 0}}}}]}